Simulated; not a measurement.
{"formula": "NbVPd4", "space_group": "C2/m", "property": "magnetic ground state among collinear orders", "method": {"name": "r²SCAN", "program": "dft", "known_error": "On metals of V to Ni other than oxides and halides in our tests, it told rightly whether a magnet has a net moment or is an antiferromagnet in 82 of 96, made strong magnets' net moments 14% too large on average, and gave moments to 13 of 22 that have no magnetic order. Its competing phases and elements may have used any of our builds. Put on one zero, their energies agreed within 0.13 meV per atom in nine of ten, but about one magnetic run in fifty ended in another state."}, "notes": ["The moments are spins alone, and a site's is that within a sphere whose radius is about 0.4 of its atom's shortest bond.", "A label such as Pd2 counts that element's sites, in the structure's order.", "Plain r²SCAN's moments in the antiferromagnetic metals that we tested were about right where the measured ones are large, but 1 to 2 μB too high where those are about 2 μB or less. Plain r²SCAN also gives moments, small or large, to many metals that have no magnetic order."], "caution": "Some of these results are doubtful; see the notes after them.", "values": {"magnetic_order": "antiferromagnetic", "kind_of_order_is_decided_in_this_method": true, "net_moment_μB_per_formula_unit": 0.0, "site_moments_μB": {"V": [1.59, -1.59], "Pd2": [0.05, -0.05]}, "list_of_orders": [{"order": "the ground state's order (spins opposed in none of the V–V pairs at 4.73 Å and all at 4.81 Å)", "energy_meV_per_magnetic_atom": -37}, {"order": "spins opposed in half of the V–V pairs at 4.73 Å and all at 4.81 Å", "energy_meV_per_magnetic_atom": -35}, {"order": "spins opposed in half of the V–V pairs at 4.73 Å and half at 4.81 Å", "energy_meV_per_magnetic_atom": -24}, {"order": "spins opposed in 3/4 of the V–V pairs at 4.73 Å and half at 4.81 Å", "energy_meV_per_magnetic_atom": -12.7}, {"order": "parallel spins", "energy_meV_per_magnetic_atom": 0}, {"order": "spins opposed in all of the V–V pairs at 4.73 Å and half at 4.81 Å", "energy_meV_per_magnetic_atom": 8.4}]}, "structure": {"cell": {"a": 4.731, "b": 8.39, "c": 4.724, "beta": 105.27}, "sites": [["Nb", "2a", 0, 0, 0], ["V", "2d", 0, 0.5, 0.5], ["Pd", "4g", 0, 0.3373, 0], ["Pd", "4h", 0, 0.1639, 0.5]], "relaxed_in": "r²SCAN", "starting_structure": "a calculated one from the Alexandria database"}, "ground_state": {"method": "r²SCAN", "program": "dft", "energy_above_hull_meV_per_atom": 14}, "notes_on_the_results": {"notes": ["By their coarse meshes of k-points, the list's energies can be several meV off.", "Spins are parallel out to 4.73 Å, and opposed in all of the V–V pairs at 4.82 Å and in none at 5.74 Å. The spins form alternating (010) layers, 4.2 Å apart.", "This is the lowest state found from eight collinear starts. The list's distances and energies, per V, are from rougher runs with fewer k-points, on the structure relaxed from parallel spins. With the two compared states relaxed and with the full k-points, this state lies 37 meV per V below parallel spins. The list leaves out further states, from −9.5 up."]}}